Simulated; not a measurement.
{"material": "amorphous SiO₂/largely crystalline HfO₂ with an oxide layer of 75% Zr and 25% Ce", "family": "dipole layers between amorphous silica and largely crystalline hafnia", "design": {"dopant": "Ce", "codopant": "Zr", "share": 75}, "added_cations_1e14_per_cm2": {"Ce": 1.81, "Zr": 5.44}, "method": "Learned potentials made this structure. NEP89 quenched the two films, and PET-MAD relaxed them, and then, with every mass set to 25 u, melted the middle of the stack at 5000 K, held it at 3200 K for 4.5 ps, cooled it to 1400 K in 9 ps and then to 100 K, and relaxed it. r²SCAN at 500 eV (PAW, Γ point, dipole correction) then relaxed it for up to 12 steps, towards 0.12 eV/Å. Atoms tagged 0 stayed where the potentials put them, and those tagged 2 moved as one body. The undoped stacks' and crystalline oxides' values were calculated beforehand in the DFT code, with the same PAW files. A threshold shift is the vacuum step of a blank, which is the same stack with a layer of HfO₂, less this stack's.", "check_against_measurements": "This method missed its check: for six elements, differences between mean shifts were 0.32 V off, where 0.25 was allowed and predicting no change gives 0.44. That supports a large change's direction, and not its size. The other quantities are unchecked. No measured shift was compared for Ce. No measured shift was compared for Zr.", "limits": "There is no silicon channel, gate metal or fixed charge, and the layer was put at the interface by hand. The potentials have no explicit long-range electrostatics. PET-MAD's energies favour large dipoles more than r²SCAN's do, so it probably exaggerates differences between layers. The slab's free faces can set its gap. The melt's height is fixed by an assumed volume for each oxide, which the added thickness mostly repeats.", "note": "This is one small glass. Its step scatters from glass to glass by 0.6 to 1.2 V, depending on the layer, so only the mean of many is a prediction. A state's shares are as the DFT code divides it among the atoms, and another division would give other shares.", "zero_of_the_shifts": "The blank only adds HfO₂ to HfO₂, which should shift nothing, yet its vacuum step lies 0.26 ± 0.05 V from that of the stack with no layer, for an unknown cause. So the zero of these shifts is unsure by about that much, and those from the blank were mostly more negative than the measured ones.", "threshold_shift_of_all_cells_V": {"mean": -0.289, "standard_error": 0.06, "cells": 124, "mean_from_the_stack_with_no_layer": -0.02}, "r2SCAN": {"vacuum_step_hafnia_less_silica_eV": -1.556, "slab_gap_eV": 1.758, "highest_filled_state_shares": {"O": 0.95, "Si": 0.04, "Hf": 0.0, "Zr": 0.01, "Ce": 0.0}, "lowest_empty_state_shares": {"O": 0.04, "Si": 0.0, "Hf": 0.0, "Zr": 0.0, "Ce": 0.95}, "threshold_shift_V": 0.031, "largest_force_left_eV_per_angstrom": 0.103, "dopants": {"Ce": {"effective_coordination_number": 4.71, "oxygen_bond_angstrom": 2.206, "share_of_its_oxygens_on_Si": 0.42, "share_of_its_oxygens_on_Hf": 0.58}, "Zr": {"effective_coordination_number": 5.01, "oxygen_bond_angstrom": 2.054, "share_of_its_oxygens_on_Si": 0.43, "share_of_its_oxygens_on_Hf": 0.6}}, "Si_O_Si_bridges": 39, "oxygens_on_one_Si": 18, "O_O_bonds": 0}, "structure_from_the_learned_potentials": {"cell_angstrom": [10.5, 10.5, 29.0], "elements": "O Si Si O O O Si O O O O Si O Si Si O Si Si O O O Si Si O O O O O O O O O Si O O O Si Si O O O Si O O O O Si O Si O Si O O O O Si O O Si Si O O Si Si O O Si O Si O O O Hf O O Hf O O Hf O O O Hf Hf Hf O O Hf O O Hf O O Hf O O O Hf O O O O O O Hf Hf O O O O O O O O O O O Hf Hf O O O O O O Hf Hf O O Hf O O Hf Hf Hf O O O O Hf O Hf Hf Hf Zr O O O O Zr O O O Zr Zr O Zr O O Ce O O Ce O O O O Zr", "tags": "110111100111101011111011101101111001010000000011000001100111110010010000122122112221122122111222111111122111211212221221112122122211222221111221111111111111111111111111", "positions_angstrom": [[9.822, 0.674, 10.287], [2.039, 8.315, 9.134], [0.545, 3.571, 8.626], [10.151, 2.421, 11.8], [0.047, 4.612, 9.792], [4.015, 2.589, 14.669], [0.559, 1.637, 10.728], [4.433, 6.752, 5.039], [5.133, 9.379, 5.535], [6.266, 8.671, 15.594], [4.849, 5.505, 9.253], [9.531, 5.534, 10.672], [5.238, 6.112, 15.775], [8.955, 9.348, 6.675], [3.52, 7.306, 12.798], [5.259, 4.156, 5.095], [9.998, 8.484, 10.981], [5.03, 7.667, 15.424], [1.667, 0.769, 11.412], [5.305, 1.841, 9.85], [0.641, 5.589, 13.767], [8.358, 6.497, 7.929], [4.186, 9.246, 10.908], [7.308, 1.979, 11.654], [1.22, 2.377, 9.442], [4.256, 7.725, 7.476], [8.702, 6.313, 9.496], [8.693, 8.955, 10.132], [6.817, 6.023, 7.853], [8.912, 2.421, 14.136], [10.005, 6.931, 11.461], [1.067, 8.495, 15.325], [5.861, 0.468, 9.237], [9.848, 2.943, 7.652], [9.446, 10.3, 7.889], [4.245, 7.674, 11.383], [4.066, 5.213, 5.473], [3.082, 1.529, 15.394], [5.896, 3.523, 7.505], [5.955, 1.586, 5.58], [10.474, 4.151, 5.362], [6.244, 3.152, 5.959], [1.408, 8.662, 7.712], [2.59, 8.597, 5.472], [10.284, 9.016, 5.75], [8.441, 7.936, 7.249], [6.183, 2.823, 10.844], [9.08, 4.762, 12.004], [6.064, 0.06, 6.193], [7.864, 3.404, 5.773], [1.165, 8.214, 6.179], [2.559, 4.74, 5.025], [1.379, 4.453, 7.528], [7.456, 0.645, 9.18], [3.674, 10.05, 12.18], [1.242, 4.994, 5.977], [0.971, 6.608, 6.008], [2.532, 6.752, 9.088], [7.459, 9.729, 15.338], [8.822, 10.381, 9.345], [5.583, 9.739, 10.249], [6.84, 3.987, 9.843], [9.262, 3.897, 6.437], [3.867, 6.323, 8.266], [3.197, 9.309, 9.603], [5.434, 0.229, 7.693], [4.122, 8.143, 5.878], [0.832, 8.61, 10.137], [6.134, 4.733, 8.566], [9.126, 5.378, 7.079], [7.634, 10.082, 6.036], [3.843, 5.244, 7.072], [1.834, 8.186, 19.842], [5.583, 7.775, 22.158], [5.582, 10.498, 21.965], [0.503, 0.585, 18.815], [9.082, 7.774, 22.157], [7.334, 5.289, 23.919], [2.069, 3.349, 20.054], [9.176, 9.883, 18.476], [9.085, 10.498, 21.965], [0.332, 2.848, 23.969], [9.082, 3.996, 23.546], [9.181, 3.181, 19.562], [10.349, 3.788, 13.312], [3.832, 5.289, 23.92], [9.081, 2.524, 22.157], [5.576, 3.403, 19.841], [3.832, 8.097, 23.971], [7.332, 2.847, 23.975], [9.983, 8.43, 16.979], [5.304, 9.916, 18.807], [7.496, 10.42, 13.887], [9.084, 9.245, 23.548], [0.333, 8.097, 23.971], [0.333, 0.04, 23.922], [7.35, 6.969, 20.4], [3.922, 0.91, 18.668], [7.33, 9.451, 20.096], [0.522, 10.436, 16.843], [7.438, 4.245, 20.087], [2.102, 1.991, 18.59], [3.746, 4.375, 19.629], [0.332, 5.29, 23.92], [2.083, 3.995, 23.546], [10.262, 1.668, 15.697], [3.909, 1.941, 20.415], [3.891, 8.067, 16.57], [7.332, 0.038, 23.922], [0.521, 4.273, 19.253], [5.69, 1.942, 18.466], [9.084, 5.249, 21.962], [3.752, 7.46, 20.206], [2.083, 10.498, 21.965], [5.583, 5.249, 21.963], [5.583, 2.524, 22.159], [7.492, 0.291, 16.571], [5.583, 3.996, 23.546], [7.332, 6.66, 22.446], [3.498, 5.732, 13.052], [0.151, 0.645, 14.02], [8.861, 4.535, 17.982], [2.083, 2.523, 22.157], [5.84, 4.584, 18.181], [3.833, 2.848, 23.972], [3.832, 1.409, 22.448], [7.202, 0.39, 18.6], [7.333, 8.097, 23.973], [2.082, 5.249, 21.963], [2.083, 9.245, 23.547], [0.394, 9.563, 20.198], [10.028, 6.533, 16.15], [0.332, 6.659, 22.445], [5.584, 9.245, 23.548], [0.331, 1.409, 22.446], [2.082, 7.775, 22.155], [3.832, 0.039, 23.923], [5.869, 7.162, 18.344], [9.665, 1.977, 17.947], [9.106, 8.475, 20.061], [4.387, 7.97, 13.993], [7.332, 1.409, 22.448], [3.832, 6.66, 22.445], [5.665, 8.266, 19.938], [2.409, 9.392, 16.519], [1.305, 7.905, 17.906], [8.829, 8.813, 15.392], [10.106, 9.308, 12.377], [0.284, 7.039, 20.375], [1.755, 10.067, 12.955], [0.265, 1.934, 20.381], [3.73, 0.75, 16.689], [8.874, 7.374, 18.362], [0.218, 4.924, 17.059], [8.702, 1.032, 12.75], [1.67, 2.158, 15.809], [3.622, 3.788, 13.091], [2.01, 7.976, 12.844], [1.763, 3.352, 12.852], [10.394, 7.35, 13.931], [7.697, 1.698, 20.08], [10.327, 3.75, 15.532], [4.086, 5.809, 17.631], [2.742, 0.069, 14.682], [2.482, 9.922, 18.71], [2.241, 5.123, 17.11], [5.071, 3.45, 11.82], [7.442, 5.792, 18.68]]}, "structure_after_r2SCAN": {"cell_angstrom": [10.5, 10.5, 29.0], "elements": "O Si Si O O O Si O O O O Si O Si Si O Si Si O O O Si Si O O O O O O O O O Si O O O Si Si O O O Si O O O O Si O Si O Si O O O O Si O O Si Si O O Si Si O O Si O Si O O O Hf O O Hf O O Hf O O O Hf Hf Hf O O Hf O O Hf O O Hf O O O Hf O O O O O O Hf Hf O O O O O O O O O O O Hf Hf O O O O O O Hf Hf O O Hf O O Hf Hf Hf O O O O Hf O Hf Hf Hf Zr O O O O Zr O O O Zr Zr O Zr O O Ce O O Ce O O O O Zr", "tags": "110111100111101011111011101101111001010000000011000001100111110010010000122122112221122122111222111111122111211212221221112122122211222221111221111111111111111111111111", "positions_angstrom": [[9.855, 0.821, 10.283], [2.087, 8.351, 9.127], [0.545, 3.571, 8.626], [10.369, 2.529, 11.826], [0.076, 4.637, 9.787], [4.329, 2.867, 14.723], [0.668, 1.686, 10.712], [4.433, 6.752, 5.039], [5.133, 9.379, 5.535], [6.621, 8.888, 15.636], [4.849, 5.5, 9.256], [9.607, 5.62, 10.67], [5.627, 6.36, 15.804], [8.955, 9.348, 6.675], [3.747, 7.488, 12.909], [5.259, 4.156, 5.095], [10.112, 8.577, 11.041], [5.369, 7.91, 15.463], [1.743, 0.768, 11.379], [5.382, 1.87, 9.893], [0.78, 5.764, 13.724], [8.358, 6.497, 7.929], [4.291, 9.303, 10.89], [7.44, 2.07, 11.679], [1.305, 2.41, 9.415], [4.256, 7.725, 7.476], [8.743, 6.37, 9.5], [8.793, 9.071, 10.223], [6.817, 6.023, 7.853], [9.169, 2.589, 14.175], [10.102, 7.013, 11.472], [1.457, 8.795, 15.373], [5.92, 0.515, 9.216], [9.848, 2.943, 7.652], [9.446, 10.3, 7.889], [4.404, 7.766, 11.45], [4.066, 5.213, 5.473], [3.414, 1.784, 15.438], [5.896, 3.523, 7.505], [5.955, 1.586, 5.58], [10.474, 4.151, 5.362], [6.244, 3.152, 5.959], [1.408, 8.662, 7.712], [2.59, 8.597, 5.472], [10.284, 9.016, 5.75], [8.441, 7.936, 7.249], [6.287, 2.868, 10.847], [9.212, 4.831, 12.016], [6.064, 0.06, 6.193], [7.864, 3.404, 5.773], [1.165, 8.214, 6.179], [2.559, 4.74, 5.025], [1.379, 4.453, 7.528], [7.512, 0.716, 9.162], [3.837, 10.164, 12.157], [1.242, 4.994, 5.977], [0.971, 6.608, 6.008], [2.554, 6.777, 9.113], [7.846, 9.912, 15.441], [8.878, 10.456, 9.363], [5.679, 9.768, 10.211], [6.908, 4.014, 9.819], [9.262, 3.897, 6.437], [3.867, 6.323, 8.266], [3.279, 9.309, 9.604], [5.434, 0.229, 7.693], [4.122, 8.143, 5.878], [0.915, 8.7, 10.153], [6.134, 4.733, 8.566], [9.126, 5.378, 7.079], [7.634, 10.082, 6.036], [3.843, 5.244, 7.072], [2.362, 8.575, 19.922], [6.126, 8.252, 22.249], [6.125, 10.975, 22.055], [1.016, 0.936, 18.896], [9.625, 8.251, 22.247], [7.877, 5.765, 24.01], [2.616, 3.686, 20.107], [9.688, 10.214, 18.579], [9.628, 10.974, 22.056], [0.875, 3.324, 24.06], [9.625, 4.472, 23.637], [9.701, 3.551, 19.666], [10.542, 3.938, 13.307], [4.374, 5.766, 24.01], [9.624, 3.0, 22.247], [6.167, 3.685, 19.889], [4.375, 8.574, 24.062], [7.875, 3.324, 24.066], [10.464, 8.714, 17.066], [5.824, 10.256, 18.876], [7.823, 10.575, 13.982], [9.627, 9.721, 23.639], [0.876, 8.573, 24.062], [0.876, 0.516, 24.013], [7.89, 7.369, 20.49], [4.439, 1.242, 18.687], [7.844, 9.834, 20.195], [0.964, 10.714, 16.931], [7.974, 4.633, 20.214], [2.626, 2.328, 18.651], [4.296, 4.697, 19.677], [0.874, 5.766, 24.01], [2.626, 4.471, 23.637], [10.588, 1.879, 15.748], [4.458, 2.277, 20.464], [4.289, 8.303, 16.658], [7.875, 0.514, 24.013], [1.062, 4.591, 19.291], [6.204, 2.261, 18.461], [9.627, 5.725, 22.053], [4.281, 7.862, 20.308], [2.626, 10.974, 22.056], [6.126, 5.726, 22.054], [6.126, 3.0, 22.25], [7.947, 0.491, 16.654], [6.126, 4.472, 23.637], [7.875, 7.136, 22.537], [3.715, 5.93, 13.247], [0.434, 0.828, 14.095], [9.384, 4.869, 18.098], [2.626, 3.0, 22.248], [6.404, 4.894, 18.258], [4.376, 3.324, 24.063], [4.375, 1.885, 22.538], [7.73, 0.732, 18.702], [7.876, 8.573, 24.064], [2.625, 5.725, 22.054], [2.626, 9.721, 23.638], [0.923, 9.95, 20.296], [10.567, 6.783, 16.259], [0.875, 7.136, 22.536], [6.126, 9.722, 23.639], [0.874, 1.885, 22.537], [2.625, 8.252, 22.246], [4.375, 0.515, 24.014], [6.382, 7.476, 18.431], [10.094, 2.28, 18.068], [9.634, 8.837, 20.146], [4.656, 8.2, 14.058], [7.875, 1.886, 22.539], [4.375, 7.136, 22.536], [6.191, 8.615, 20.001], [2.841, 9.672, 16.565], [1.789, 8.263, 17.99], [9.2, 8.978, 15.513], [10.286, 9.406, 12.438], [0.808, 7.443, 20.461], [1.984, 10.251, 13.035], [0.797, 2.305, 20.461], [4.125, 1.022, 16.715], [9.385, 7.702, 18.462], [0.711, 5.106, 17.07], [8.887, 1.218, 12.771], [2.002, 2.384, 15.898], [3.827, 3.989, 13.132], [2.228, 8.146, 12.94], [1.98, 3.475, 12.944], [10.7, 7.571, 14.032], [8.112, 2.121, 20.187], [10.639, 3.945, 15.56], [4.592, 6.048, 17.7], [3.094, 0.345, 14.696], [2.994, 10.265, 18.784], [2.726, 5.362, 17.138], [5.212, 3.554, 11.828], [7.966, 6.142, 18.794]]}, "run_times": ["melt and quench of 2 cells with the learned potential PET-MAD, 64 runs (168 atoms): 2,177 to 7,781 s each on 4 vCPUs (AMD EPYC, Intel Xeon).", "r²SCAN relaxation, 128 runs (168 atoms): 385 to 3,536 s each on 16 vCPUs (AMD EPYC, Intel Xeon).", "HSE06 single point, 4 runs (168 atoms): 550 to 2,776 s each on 16 vCPUs (AMD EPYC, Intel Xeon)."]}